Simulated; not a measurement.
{"material": "amorphous SiO₂/largely crystalline HfO₂ with an oxide layer of 75% Al and 25% Lu", "family": "dipole layers between amorphous silica and largely crystalline hafnia", "design": {"dopant": "Al", "codopant": "Lu", "share": 25}, "added_cations_1e14_per_cm2": {"Al": 5.44, "Lu": 1.81}, "method": "Learned potentials made this structure. NEP89 quenched the two films, and PET-MAD relaxed them, and then, with every mass set to 25 u, melted the middle of the stack at 5000 K, held it at 3200 K for 4.5 ps, cooled it to 1400 K in 9 ps and then to 100 K, and relaxed it. r²SCAN at 500 eV (PAW, Γ point, dipole correction) then relaxed it for up to 12 steps, towards 0.12 eV/Å. Atoms tagged 0 stayed where the potentials put them, and those tagged 2 moved as one body. The undoped stacks' and crystalline oxides' values were calculated beforehand in the DFT code, with the same PAW files. A threshold shift is the vacuum step of a blank, which is the same stack with a layer of HfO₂, less this stack's.", "check_against_measurements": "This method missed its check: for six elements, differences between mean shifts were 0.32 V off, where 0.25 was allowed and predicting no change gives 0.44. That supports a large change's direction, and not its size. The other quantities are unchecked. Measured with Al alone, in other stacks: +40 mV for each 10¹⁴/cm² (Suarez-Segovia et al., IEEE Electron Device Letters), and +0.12 V for 0.56 nm of its oxide (Zheng et al., IEEE Transactions on Electron Devices, 2022). No measured shift was compared for Lu.", "limits": "There is no silicon channel, gate metal or fixed charge, and the layer was put at the interface by hand. The potentials have no explicit long-range electrostatics. PET-MAD's energies favour large dipoles more than r²SCAN's do, so it probably exaggerates differences between layers. The slab's free faces can set its gap. The melt's height is fixed by an assumed volume for each oxide, which the added thickness mostly repeats.", "note": "This is one small glass. Its step scatters from glass to glass by 0.6 to 1.2 V, depending on the layer, so only the mean of many is a prediction. A state's shares are as the DFT code divides it among the atoms, and another division would give other shares.", "zero_of_the_shifts": "The blank only adds HfO₂ to HfO₂, which should shift nothing, yet its vacuum step lies 0.26 ± 0.05 V from that of the stack with no layer, for an unknown cause. So the zero of these shifts is unsure by about that much, and those from the blank were mostly more negative than the measured ones. This layer's mean shift is negative from the blank and positive from the stack with no layer, so the calculation doesn't show which way it moves a threshold.", "threshold_shift_of_all_cells_V": {"mean": -0.041, "standard_error": 0.077, "cells": 127, "mean_from_the_stack_with_no_layer": 0.223}, "r2SCAN": {"vacuum_step_hafnia_less_silica_eV": -2.698, "slab_gap_eV": 3.519, "highest_filled_state_shares": {"O": 0.94, "Si": 0.0, "Hf": 0.05, "Al": 0.01, "Lu": 0.0}, "lowest_empty_state_shares": {"O": 0.43, "Si": 0.0, "Hf": 0.57, "Al": 0.0, "Lu": 0.0}, "threshold_shift_V": 1.173, "largest_force_left_eV_per_angstrom": 0.077, "dopants": {"Al": {"effective_coordination_number": 4.26, "oxygen_bond_angstrom": 1.789, "share_of_its_oxygens_on_Si": 0.47, "share_of_its_oxygens_on_Hf": 0.47}, "Lu": {"effective_coordination_number": 4.58, "oxygen_bond_angstrom": 2.18, "share_of_its_oxygens_on_Si": 0.5, "share_of_its_oxygens_on_Hf": 0.62}}, "Si_O_Si_bridges": 39, "oxygens_on_one_Si": 17, "O_O_bonds": 0}, "structure_from_the_learned_potentials": {"cell_angstrom": [10.5, 10.5, 29.0], "elements": "O Si Si O O O Si O O O O Si O Si Si O Si Si O O O Si Si O O O O O O O O O Si O O O Si Si O O O Si O O O O Si O Si O Si O O O O Si O O Si Si O O Si Si O O Si O Si O O O Hf O O Hf O O Hf O O O Hf Hf Hf O O Hf O O Hf O O Hf O O O Hf O O O O O O Hf Hf O O O O O O O O O O O Hf Hf O O O O O O Hf Hf O O Hf O O Hf Hf Hf O O O O Hf O Hf Hf Hf O Al Al O Lu O O O O Al Al Al O O O O O Al Lu O", "tags": "11011110011110101111101110110111100101000000001100000110011111001001000012212211222112212211122211111112211121121222122111212212221122222111122111111111111111111111", "positions_angstrom": [[1.31, 2.421, 9.822], [1.625, 7.94, 9.587], [0.545, 3.571, 9.011], [2.051, 3.466, 12.224], [10.487, 4.626, 10.118], [7.8, 2.81, 12.274], [4.053, 0.496, 12.027], [4.433, 6.752, 5.424], [5.133, 9.379, 5.92], [7.283, 10.047, 9.765], [4.858, 5.49, 9.659], [9.936, 6.05, 10.692], [2.191, 1.43, 14.529], [8.955, 9.348, 7.061], [4.328, 0.81, 16.643], [5.259, 4.156, 5.48], [5.762, 6.747, 15.843], [4.781, 9.19, 14.306], [7.258, 6.708, 15.151], [4.836, 10.293, 10.788], [6.211, 3.649, 14.164], [8.358, 6.497, 8.314], [2.266, 8.587, 12.431], [4.692, 1.542, 13.046], [2.646, 0.973, 11.447], [4.256, 7.725, 7.862], [8.615, 6.481, 9.879], [9.616, 5.979, 12.238], [6.817, 6.023, 8.238], [3.698, 9.501, 12.97], [2.327, 7.208, 13.191], [4.28, 10.239, 15.428], [5.879, 0.344, 9.666], [9.848, 2.943, 8.037], [9.446, 10.3, 8.275], [0.988, 9.458, 12.969], [4.066, 5.213, 5.858], [1.545, 2.176, 11.42], [5.896, 3.523, 7.891], [5.955, 1.586, 5.965], [10.474, 4.151, 5.748], [6.244, 3.152, 6.345], [1.408, 8.662, 8.098], [2.59, 8.597, 5.857], [10.284, 9.016, 6.135], [8.441, 7.936, 7.635], [7.431, 2.657, 10.706], [9.749, 9.994, 10.768], [6.064, 0.06, 6.579], [7.864, 3.404, 6.158], [1.165, 8.214, 6.565], [2.559, 4.74, 5.411], [1.379, 4.453, 7.914], [8.622, 1.767, 10.036], [0.254, 1.671, 12.273], [1.242, 4.994, 6.362], [0.971, 6.608, 6.394], [2.518, 6.605, 9.41], [7.598, 2.871, 13.916], [8.796, 0.17, 9.706], [6.21, 9.478, 13.712], [7.151, 4.125, 10.077], [9.262, 3.897, 6.822], [3.867, 6.323, 8.651], [2.345, 8.77, 10.812], [5.434, 0.229, 8.078], [4.122, 8.143, 6.264], [0.341, 7.335, 10.304], [6.134, 4.733, 8.952], [9.126, 5.378, 7.464], [7.634, 10.082, 6.422], [3.843, 5.244, 7.457], [2.108, 0.213, 19.427], [5.596, 7.697, 21.773], [5.594, 10.42, 21.579], [1.679, 3.287, 14.18], [9.095, 7.697, 21.771], [7.347, 5.211, 23.534], [6.156, 3.87, 19.88], [8.722, 0.283, 18.631], [9.098, 10.42, 21.58], [0.345, 2.77, 23.584], [9.095, 3.918, 23.161], [9.161, 2.194, 19.135], [8.531, 7.704, 16.685], [3.844, 5.211, 23.534], [9.093, 2.446, 21.771], [10.161, 3.842, 16.554], [3.844, 8.019, 23.586], [7.345, 2.769, 23.589], [9.095, 5.528, 19.176], [10.337, 3.918, 18.622], [6.262, 7.503, 17.264], [9.097, 9.167, 23.163], [0.346, 8.019, 23.586], [0.346, 10.462, 23.536], [9.163, 9.848, 13.553], [2.196, 5.656, 19.251], [4.691, 7.701, 14.967], [6.955, 9.026, 19.706], [7.947, 3.838, 19.082], [7.021, 6.0, 19.916], [2.693, 3.897, 18.812], [0.344, 5.212, 23.534], [2.096, 3.917, 23.16], [5.65, 7.567, 19.211], [3.956, 6.466, 19.899], [3.888, 1.114, 19.981], [7.345, 10.46, 23.536], [0.481, 1.371, 19.873], [2.386, 5.961, 17.24], [9.097, 5.171, 21.576], [0.912, 9.181, 19.564], [2.096, 10.42, 21.579], [5.596, 5.171, 21.578], [5.596, 2.446, 21.774], [7.095, 1.741, 19.995], [5.596, 3.918, 23.161], [7.345, 6.582, 22.06], [0.536, 5.011, 14.85], [8.66, 7.436, 18.724], [0.343, 6.319, 19.923], [2.096, 2.446, 21.771], [9.995, 7.578, 15.11], [3.845, 2.77, 23.587], [3.845, 1.331, 22.062], [3.548, 4.112, 16.958], [7.346, 8.019, 23.588], [2.094, 5.171, 21.578], [2.096, 9.167, 23.162], [4.357, 9.095, 19.184], [1.753, 8.963, 15.401], [0.344, 6.581, 22.06], [5.596, 9.168, 23.163], [0.344, 1.331, 22.061], [2.095, 7.698, 21.77], [3.845, 10.461, 23.537], [9.875, 9.049, 17.445], [8.827, 3.691, 14.675], [5.69, 0.103, 19.46], [1.545, 3.277, 16.396], [7.344, 1.332, 22.062], [3.845, 6.582, 22.06], [9.427, 9.118, 19.457], [5.138, 3.823, 18.345], [10.209, 0.022, 12.3], [4.697, 2.834, 14.28], [5.586, 0.595, 17.569], [1.858, 6.835, 15.25], [7.978, 9.64, 15.983], [3.412, 4.067, 14.596], [6.08, 1.852, 10.259], [7.537, 1.404, 14.526], [7.643, 10.216, 14.341], [9.215, 0.187, 16.829], [1.828, 0.221, 15.727], [4.915, 5.479, 16.267], [4.412, 2.304, 16.03], [0.045, 0.256, 15.635], [9.275, 2.063, 17.103], [9.196, 5.653, 17.032], [0.063, 9.219, 14.613], [9.088, 5.791, 14.15], [2.776, 0.538, 17.313]]}, "structure_after_r2SCAN": {"cell_angstrom": [10.5, 10.5, 29.0], "elements": "O Si Si O O O Si O O O O Si O Si Si O Si Si O O O Si Si O O O O O O O O O Si O O O Si Si O O O Si O O O O Si O Si O Si O O O O Si O O Si Si O O Si Si O O Si O Si O O O Hf O O Hf O O Hf O O O Hf Hf Hf O O Hf O O Hf O O Hf O O O Hf O O O O O O Hf Hf O O O O O O O O O O O Hf Hf O O O O O O Hf Hf O O Hf O O Hf Hf Hf O O O O Hf O Hf Hf Hf O Al Al O Lu O O O O Al Al Al O O O O O Al Lu O", "tags": "11011110011110101111101110110111100101000000001100000110011111001001000012212211222112212211122211111112211121121222122111212212221122222111122111111111111111111111", "positions_angstrom": [[1.295, 2.386, 9.785], [1.624, 7.923, 9.561], [0.545, 3.571, 9.011], [2.116, 3.409, 12.148], [10.501, 4.616, 10.125], [7.816, 2.76, 12.248], [4.055, 0.439, 11.967], [4.433, 6.752, 5.424], [5.133, 9.379, 5.92], [7.293, 10.03, 9.762], [4.86, 5.493, 9.661], [9.947, 6.043, 10.671], [2.211, 1.347, 14.449], [8.955, 9.348, 7.061], [4.338, 0.719, 16.527], [5.259, 4.156, 5.48], [5.754, 6.667, 15.753], [4.786, 9.098, 14.208], [7.242, 6.627, 15.064], [4.849, 10.23, 10.748], [6.223, 3.596, 14.121], [8.358, 6.497, 8.314], [2.274, 8.537, 12.368], [4.702, 1.476, 12.988], [2.654, 0.912, 11.378], [4.256, 7.725, 7.862], [8.62, 6.475, 9.878], [9.63, 5.95, 12.216], [6.817, 6.023, 8.238], [3.698, 9.44, 12.905], [2.349, 7.149, 13.106], [4.282, 10.144, 15.327], [5.889, 0.32, 9.65], [9.848, 2.943, 8.037], [9.446, 10.3, 8.275], [0.99, 9.388, 12.916], [4.066, 5.213, 5.858], [1.568, 2.124, 11.363], [5.896, 3.523, 7.891], [5.955, 1.586, 5.965], [10.474, 4.151, 5.748], [6.244, 3.152, 6.345], [1.408, 8.662, 8.098], [2.59, 8.597, 5.857], [10.284, 9.016, 6.135], [8.441, 7.936, 7.635], [7.429, 2.636, 10.68], [9.759, 9.982, 10.746], [6.064, 0.06, 6.579], [7.864, 3.404, 6.158], [1.165, 8.214, 6.565], [2.559, 4.74, 5.411], [1.379, 4.453, 7.914], [8.623, 1.758, 10.01], [0.299, 1.632, 12.266], [1.242, 4.994, 6.362], [0.971, 6.608, 6.394], [2.503, 6.582, 9.391], [7.59, 2.787, 13.877], [8.799, 0.161, 9.696], [6.221, 9.373, 13.624], [7.146, 4.112, 10.08], [9.262, 3.897, 6.822], [3.867, 6.323, 8.651], [2.37, 8.755, 10.764], [5.434, 0.229, 8.078], [4.122, 8.143, 6.264], [0.35, 7.334, 10.31], [6.134, 4.733, 8.952], [9.126, 5.378, 7.464], [7.634, 10.082, 6.422], [3.843, 5.244, 7.457], [2.149, 0.089, 19.303], [5.622, 7.604, 21.644], [5.621, 10.327, 21.451], [1.682, 3.196, 14.079], [9.122, 7.603, 21.643], [7.374, 5.117, 23.405], [6.19, 3.779, 19.754], [8.729, 0.207, 18.528], [9.124, 10.327, 21.451], [0.371, 2.677, 23.455], [9.122, 3.824, 23.032], [9.207, 2.113, 19.021], [8.527, 7.633, 16.588], [3.871, 5.118, 23.406], [9.12, 2.353, 21.643], [10.182, 3.763, 16.447], [3.871, 7.926, 23.458], [7.371, 2.676, 23.461], [9.109, 5.451, 19.039], [10.367, 3.846, 18.516], [6.253, 7.431, 17.164], [9.123, 9.074, 23.034], [0.372, 7.926, 23.457], [0.373, 10.368, 23.408], [9.167, 9.79, 13.499], [2.201, 5.572, 19.132], [4.682, 7.614, 14.878], [6.96, 8.947, 19.597], [7.981, 3.749, 18.973], [7.041, 5.922, 19.795], [2.725, 3.823, 18.707], [0.371, 5.118, 23.406], [2.122, 3.824, 23.032], [5.654, 7.489, 19.107], [3.972, 6.379, 19.782], [3.915, 1.03, 19.864], [7.372, 10.366, 23.408], [0.52, 1.274, 19.75], [2.393, 5.876, 17.138], [9.124, 5.077, 21.448], [0.923, 9.088, 19.478], [2.123, 10.326, 21.451], [5.622, 5.078, 21.45], [5.622, 2.353, 21.645], [7.114, 1.649, 19.878], [5.622, 3.824, 23.032], [7.371, 6.489, 21.932], [0.541, 4.926, 14.758], [8.654, 7.358, 18.617], [0.349, 6.241, 19.809], [2.122, 2.352, 21.643], [9.978, 7.492, 15.023], [3.872, 2.677, 23.458], [3.872, 1.237, 21.934], [3.564, 4.015, 16.852], [7.372, 7.925, 23.46], [2.121, 5.077, 21.449], [2.122, 9.073, 23.033], [4.364, 9.02, 19.076], [1.748, 8.864, 15.327], [0.371, 6.488, 21.931], [5.623, 9.074, 23.034], [0.37, 1.238, 21.933], [2.122, 7.604, 21.641], [3.872, 10.368, 23.409], [9.887, 8.966, 17.35], [8.84, 3.572, 14.637], [5.718, 0.031, 19.328], [1.557, 3.184, 16.299], [7.371, 1.238, 21.934], [3.871, 6.489, 21.932], [9.442, 9.032, 19.342], [5.173, 3.706, 18.238], [10.227, -0.013, 12.273], [4.709, 2.774, 14.196], [5.608, 0.495, 17.438], [1.853, 6.738, 15.142], [7.978, 9.561, 15.907], [3.411, 3.985, 14.518], [6.077, 1.822, 10.26], [7.481, 1.315, 14.47], [7.635, 10.133, 14.266], [9.228, 0.112, 16.74], [1.837, 0.124, 15.621], [4.924, 5.394, 16.186], [4.428, 2.221, 15.939], [0.057, 0.168, 15.554], [9.311, 1.978, 17.008], [9.206, 5.575, 16.921], [0.059, 9.126, 14.537], [9.059, 5.691, 14.091], [2.796, 0.446, 17.204]]}, "run_times": ["melt and quench of 2 cells with the learned potential PET-MAD, 64 runs (164 atoms): 2,126 to 6,002 s each on 4 vCPUs (AMD EPYC, Intel Xeon).", "r²SCAN relaxation, 128 runs (164 atoms): 113 to 1,000 s each on 16 vCPUs (AMD EPYC, Intel Xeon).", "HSE06 single point, 4 runs (164 atoms): 379 to 558 s each on 16 vCPUs (AMD EPYC)."]}